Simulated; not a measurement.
{"formula": "Cs2NaGdSb2", "space_group": "Ibam", "property": "relaxed structure and formation energy", "method": {"name": "r²SCAN+rVV10", "program": "dft"}, "notes": ["A learned potential took the relaxation's first steps, and DFT finished it. No distortion of lower symmetry was looked for, except any that an order of spins or orbitals brings, so the crystal may be unstable against one.", "The values with spin–orbit coupling rest on a further run, with no atom moved and the spins started along c. All the others leave it out.", "The hull is built from a list of measured and predicted phases of these elements, in the same method. Most of those were relaxed by a learned potential and then loosely by DFT, which in a few left the potential's cell as it was.", "Our list of phases has no other structure of this formula, so none was compared.", "Its gap is called direct or indirect in the zone of the magnetic cell, which is twice as large as the crystal's primitive cell and folds its bands.", "The gap in r²SCAN+rVV10 is typically 20 to 30% too narrow, by our tests.", "r²SCAN+rVV10 can choose the wrong magnetic order, or give one to a crystal that really has none."], "values": {"formation_energy_eV_per_atom": -0.856, "energy_above_hull_meV_per_atom": 0, "cohesive_energy_eV_per_atom": 2.95, "band_gap_eV": 1.46, "gap_is_direct": false, "least_direct_gap_eV": 1.48, "density_g_per_cm3": 4.58, "volume_Å3_per_atom": 41.68, "magnetic_order": "antiferromagnetic", "kind_of_order_is_decided_in_this_method": true, "net_moment_μB_per_formula_unit": 0.0, "formation_energy_with_spin_orbit_eV_per_atom": -0.858, "band_gap_with_spin_orbit_eV": 1.43, "dimensions_of_bonding": 3, "is_polar": false, "nearest_neighbours_Å": {"Gd–Sb": 3.05, "Na–Sb": 3.25, "Cs–Sb": 3.91}, "neighbours": {"Cs": "5 Sb at 3.91 to 4.16 Å, 2 Na at 4.00 Å, 2 Gd at 4.23 Å and 4 Cs (2 at 4.51 and 2 at 4.54 Å) [1 more Sb at 4.77 Å]", "Na": "4 Sb at 3.25 Å, 2 Gd at 3.80 Å, 2 Na at 3.80 Å and 4 Cs at 4.00 Å", "Gd": "4 Sb at 3.05 Å, 2 Na at 3.80 Å, 2 Gd at 3.80 Å and 4 Cs at 4.23 Å", "Sb": "2 Gd at 3.05 Å, 2 Na at 3.25 Å and 5 Cs at 3.91 to 4.16 Å [1 more Cs at 4.77 Å]"}, "lowest_mixture_of_other_formulas": [{"formula": "Cs2NaSb", "space_group": "P6_3/mmc", "share_of_atoms": 0.667, "formation_energy_eV_per_atom": -0.574, "structure_is_from": "OQMD"}, {"formula": "GdSb", "space_group": "Fm-3m", "share_of_atoms": 0.333, "formation_energy_eV_per_atom": -1.355, "structure_is_from": "the Materials Project"}], "energy_above_that_mixture_meV_per_atom": -21}, "structure": {"cell": {"a": 7.6, "b": 17.305, "c": 7.606}, "sites": [["Cs", "8j", 0.2165, 0.1797, 0], ["Na", "4a", 0, 0, 0.25], ["Gd", "4b", 0.5, 0, 0.25], ["Sb", "8j", 0.229, 0.4053, 0]], "relaxed_in": "r²SCAN+rVV10", "before_relaxation": {"source": "a guess, made by putting other elements into another crystal's structure, and relaxing or resizing it with learned potentials", "space_group": "Ibam", "cell": {"a": 7.685, "b": 17.569, "c": 7.696}, "sites": [["Cs", "8j", 0.2144, 0.1787, 0], ["Na", "4a", 0, 0, 0.25], ["Gd", "4b", 0.5, 0, 0.25], ["Sb", "8j", 0.2302, 0.4075, 0]]}}, "notes_on_the_results": {"notes": ["The formation energy is relative to bcc Cs, bcc Na, ferromagnetic hcp Gd and rhombohedral Sb.", "The relaxed crystal is itself among the listed phases, one built by analogy with a form of Cs₂NaInSb₂."], "on_the_method": {"known_error": "On compounds with a large volume per atom in our tests, it missed measured formation enthalpies by 0.06 eV per atom and volumes by 1.7% on average. Its competing phases and elements may have used any of our builds. Put on one zero, their energies agreed within 0.13 meV per atom in nine of ten, but about one magnetic run in fifty ended in another state."}}, "run_times": {"relaxation_and_ground_state": ["The learned potential PET-OMat, first guess at the structure, which DFT may not use (12 atoms): 9 s on 4 vCPUs (AMD EPYC).", "r²SCAN+rVV10 single point, 7 runs (12 atoms, spin-polarised): from 24 s (3×3×3 k-mesh, light settings) to 34 s (3×3×3 k-mesh) on 4 vCPUs (Intel Xeon), summing to 3.2 min.", "r²SCAN+rVV10 single point, 6 runs (24 atoms, spin-polarised, light settings): from 9 s (18 k-points) to 22 s (16 k-points) on 16 vCPUs, summing to 89 s.", "r²SCAN+rVV10 relaxation, 4 runs (spin-polarised): from 23 s (12 atoms, 128 k-points, 2 steps) to 79 s (24 atoms, 64 k-points, 2 steps) on 16 vCPUs (Intel Xeon), summing to 2.6 min.", "r²SCAN+rVV10 single point with band energies, 3 runs (24 atoms, spin-polarised): from 28 s (15 k-points, bands at 12 k-points) to 2.5 min (64 k-points, bands at 40 k-points) on 16 vCPUs, summing to 3.6 min.", "r²SCAN+rVV10+SOC single point with band energies (24 atoms, 15 k-points, bands at 12 k-points): 2.1 min on 16 vCPUs (Intel Xeon).", "Together these used 2.9 vCPU-hours."]}}